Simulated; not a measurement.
{"molecule": "ZrI3", "what": "The cross section and rate for the ionisation of zirconium triiodide by electrons, with its polarisability, in the gas", "formula": "I3Zr", "about": "Each species is calculated as one molecule in vacuum, in its lowest form found. Molecules are chosen to fill series, and some have never been made.", "series": ["The ions of MI3, in the gas", "The ions of ZrX3, in the gas", "The ions of ZrCl₃₋ₙIₙ, in the gas", "The ions of ZrIₙ, in the gas"], "method": {"structure": "The lowest form found of the neutral, a doublet, from starts that the learned potential OrbMol-v2 proposed. It was relaxed in ωB97X-D3(BJ), in PySCF.", "cross_section": "The binary-encounter-Bethe (BEB) model of Kim and Rudd (Phys. Rev. A 50, 3954), a formula with no fitted constant, on the binding and kinetic energies of Hartree–Fock orbitals from PySCF 2.15.1. Those are in def2-TZVP. The level with the largest share (96%) of the orbital that ωB97X-D3(BJ)'s ion lacks is moved to ωB97M-V's vertical ionisation energy, as is any that lies above that, and the others keep Hartree–Fock's energies, which are often too deep. The rates depend strongly on those levels, so they're rougher than the peak. It's the total over all the ions that a collision gives, but leaves out excitation followed by autoionisation. Orbitals of like energies are listed together. Atoms beyond Ne have that basis uncontracted, and SBKJC core potentials, after Huo and Kim (Chem. Phys. Lett. 319, 576). Ionisation from those cores is left out.", "on_G₀W₀'s_levels": "The same sum, on ωB97X-D3(BJ)'s orbitals in that basis, with their binding energies from PySCF's G₀W₀ (density-fitted, by analytic continuation), and with no level moved. Each estimates a band of the photoelectron spectrum, without spin–orbit coupling, though beyond about 20 eV a real band often breaks up into satellites. Levels that DFT puts deeper than 40 eV only keep DFT's energies, and are marked so. A level's make-up is Löwdin's, in the free atoms' orbitals. Each spin has levels of its own, which only roughly stand for the ion's multiplets.", "dipole_and_polarisability": "ωB97M-V without its VV10 term, in PySCF, with all electrons in x2c-TZVPPall and diffuse functions. The polarisability is the electronic part alone, from the dipole in small static fields."}, "checks_against_measurements": ["On 1 measured peak cross section of a transition metal's compound, BEB on Hartree–Fock's levels is off by 0.30 Å² (2.0%), but that is too few to judge. BEB on G₀W₀'s levels is off by 9.7%.", "The rates, and the cross sections away from the peak, aren't checked.", "On 23 measured first photoelectron bands of transition metals' compounds (mostly closed shells), G₀W₀ is off by a mean of 0.25 eV (2.6%) and at most 0.7 eV, which passes the limit of 5% that was set beforehand. Their deeper levels aren't checked.", "On 16 measured polarisabilities (of hydrides, halides, three metallocenes and OsO4), ωB97M-V is off by a mean of 0.31 Å³ (3.6%), which passes the limit of 6% that was set beforehand, as do its trends. It had no case like this one, so this counts as unchecked."], "vertical_ionisation_energy_eV": {"ωB97M-V": 7.63, "PBE0-D3(BJ)": 7.46, "r²SCAN-D4": 7.4, "B2GP-PLYP-D3(BJ)": 7.32, "CCSD(T)": 7.41}, "Hartree–Fock_orbitals_[binding_eV,kinetic_eV,electrons]": [[9.8, 31.9, 1, "moved to the ionisation energy"], [10.2, 13.4, 2], [10.9, 12.9, 8], [11.0, 12.9, 2], [11.8, 17.2, 4], [12.5, 14.6, 1], [12.7, 17.7, 1], [24.3, 11.1, 6], [41.6, 42.1, 1], [42.7, 40.7, 2], [43.7, 40.7, 3], [70.4, 27.7, 2]], "BEB_cross_section_Å²": {"8 eV": 0.0459, "10 eV": 0.305, "12 eV": 1.85, "15 eV": 6.02, "20 eV": 11.2, "30 eV": 16.7, "50 eV": 19.5, "70 eV": 19.2, "100 eV": 17.6, "200 eV": 12.9, "500 eV": 7.11, "1000 eV": 4.2}, "its_peak": {"eV": 55, "Å²": 19.6}, "BEB_rate_coefficient_for_Maxwellian_electrons_m³_per_s": {"kT = 2 eV": {"value": 1e-15, "with_the_methods'_highest_and_lowest_ionisation_energies": [1e-15, 1.1e-15]}, "kT = 3 eV": {"value": 7.4e-15, "with_the_methods'_highest_and_lowest_ionisation_energies": [7.4e-15, 7.6e-15]}, "kT = 5 eV": {"value": 4.1e-14, "with_the_methods'_highest_and_lowest_ionisation_energies": [4.1e-14, 4.2e-14]}, "kT = 10 eV": {"value": 1.8e-13, "with_the_methods'_highest_and_lowest_ionisation_energies": [1.8e-13, 1.8e-13]}}, "on_G₀W₀'s_levels": {"G₀W₀_levels_[binding_eV,kinetic_eV,electrons,make-up]": [[7.9, 32.3, 1, "76% Zr 4d"], [9.9, 13.7, 2, "100% I 5p"], [10.4, 13.4, 10, "92% I 5p"], [11.2, 17.7, 4, "75% I 5p, 22% Zr 4d"], [11.8, 15.5, 2, "78% I 5p"], [20.9, 11.3, 6, "91% I 5s"], [37.5, 40.9, 3, "99% Zr 4p"], [38.2, 40.7, 3, "99% Zr 4p"], [62.2, 27.9, 2, "98% Zr 4s", "DFT's"]], "BEB_cross_section_Å²": {"8 eV": 0.0162, "10 eV": 0.283, "12 eV": 2.63, "15 eV": 7.21, "20 eV": 12.7, "30 eV": 18.6, "50 eV": 21.5, "70 eV": 21.0, "100 eV": 19.2, "200 eV": 13.9, "500 eV": 7.65, "1000 eV": 4.51}, "its_peak": {"eV": 54, "Å²": 21.5}, "BEB_rate_coefficient_for_Maxwellian_electrons_m³_per_s": {"kT = 2 eV": 1.3e-15, "kT = 3 eV": 8.8e-15, "kT = 5 eV": 4.8e-14, "kT = 10 eV": 2e-13}, "agreement": "Its first level, at 7.86 eV, is 2% above ωB97M-V's vertical ionisation energy without its spin–orbit shift. Its peak is 10% above that on Hartree–Fock's levels, and its rate at kT = 3 eV is 20% above theirs."}, "in_ωB97M-V": {"dipole_moment_D": 0.02, "mean_polarisability_Å³": 22.5}, "atoms_in_ωB97X-D3(BJ)_Å": "Zr 0.000 0.000 0.000; I 0.518 1.604 -2.048; I 1.916 -0.559 1.748; I -2.419 -1.052 0.281", "run_times": ["ωB97X-D3(BJ) relaxations of a neutral species, with its vibrations, and its single points in four functionals and with spin–orbit coupling, and its ions at that structure, its Hartree–Fock orbitals and its dipole in small fields, in PySCF (4 atoms): 1,162 s on 8 vCPUs (AMD EPYC).", "ωB97X-D3(BJ) single points of a neutral and its cation, with the neutral's Hartree–Fock orbitals and G0W0 levels, in PySCF (4 atoms): 80 s on 8 vCPUs (AMD EPYC)."]}